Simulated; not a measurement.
{"formula": "CuNiP2O7", "space_group": "C2", "property": "band gap and magnetic moments under pressure", "method": {"name": "r²SCAN+U (U = 2.4 eV on Ni), from cells of slightly less and more volume with the shape and atoms relaxed, at 0 K", "program": "dft", "known_error": "In our tests of r²SCAN on nine mostly stiff crystals without moments, the gap's dE/d ln V was on average 1.0 eV from the measured one and its dE/dP 7 meV per GPa, though a soft crystal's error per GPa can be many times that, and those tests say nothing of a magnet's slopes."}, "notes": ["The remaining notes are on the crystal's structure and ground state.", "r²SCAN binds monovalent Cu in oxides too weakly against divalent Cu and the metal, by about 0.1 eV for each Cu atom in our test against measurement. So it makes Cu₂O unstable against CuO and Cu, though the real one is stable.", "r²SCAN+U can choose the wrong magnetic order, or give one to a crystal that really has none."], "caution": "The crystal's structure or ground state is in some doubt; see the notes after the results.", "structure": {"cell": {"a": 6.587, "b": 8.198, "c": 4.51, "beta": 106.11}, "sites": [["Cu", "2a", 0, 0, 0], ["Ni", "2a", 0, 0.3746, 0], ["P", "4c", 0.2084, 0.6991, 0.4077], ["O", "2b", 0, 0.7418, 0.5], ["O", "4c", 0.1206, 0.1875, 0.282], ["O", "4c", 0.1941, 0.5412, 0.2371], ["O", "4c", 0.2314, 0.848, 0.2118]], "relaxed_in": "r²SCAN+U (U = 2.4 eV on Ni)", "starting_structure": "a calculated one from the Open Quantum Materials Database"}, "values": {"gap_slope_with_pressure_meV_per_GPa": -12.1, "gap_slope_with_log_volume_eV": 1.49, "least_direct_gap_slope_with_log_volume_eV": 1.57, "log_moment_slope_with_log_volume": 0.07, "hydrostatic_bulk_modulus_GPa": 123}, "ground_state": {"method": "r²SCAN+U", "program": "dft", "energy_above_hull_meV_per_atom": 19, "band_gap_eV": 1.3, "magnetic_order": "antiferromagnetic"}, "notes_on_the_results": {"notes": ["With 2% less and more volume (steps of 0.02 in ln V), and the shape and atoms relaxed, in the same magnetic order, the pressure changes by +2.66 and −2.27 GPa, which is a bulk modulus of 123 GPa. Each 1% of volume changes a by 0.50%, b by 0.24% and c by 0.38%, and the angles too.", "The r²SCAN+U gap changes by −31 meV when squeezed and by +28 meV when stretched, so dE/d ln V is 1.49 eV and dE/dP is −12.1 meV per GPa.", "The least direct gap changes by −33 meV when squeezed and by +30 meV when stretched, so its dE/d ln V is 1.57 eV and its dE/dP is −12.7 meV per GPa.", "The integral of the spin density's size, which is 0.26 μB per atom, changes by −0.14% when squeezed and by +0.13% when stretched, so d ln m/d ln V is 0.07.", "The remaining notes are on the crystal's structure and ground state.", "The crystal lies 19 meV per atom above another structure of this formula, one built by analogy with a form of CuZnP₂O₇, in space group P-1.", "The crystal has moments on Cu, which has no U, and in our tests on such compounds the gap in r²SCAN+U was typically a third of HSE06's."]}, "run_times": {"this_property": ["r²SCAN+U relaxation in a fixed cell, 7 runs (22 atoms, 180 k-points, spin-polarised): from 59 s (5 steps) to 3.0 min (6 steps) on 16 vCPUs (AMD EPYC), summing to 10 min.", "r²SCAN+U single point with band energies, 3 runs (22 atoms, 180 k-points, bands at 54 k-points, spin-polarised): 33 to 60 s each on 16 vCPUs (AMD EPYC), summing to 2.4 min.", "Together these used 3.4 vCPU-hours."]}}